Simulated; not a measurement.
{"formula": "La5Au2O2", "space_group": "Fmmm", "property": "electric field gradients and quadrupole couplings", "method": {"name": "r²SCAN+rVV10", "program": "dft", "known_error": "These runs use the DFT code's usual PAW data, as the ground state did."}, "notes": ["The gradients are for atoms at rest. Vzz is the tensor's principal value of largest size. A coupling is the size of eQVzz/h, for the isotope's tabulated quadrupole moment Q (Stone, IAEA, INDC(NDS)-0833, 2021). A site's number counts its element's sites in the structure's order.", "Spin–orbit coupling is left out, which can move the gradients at and beside Au. In our tests it moved some heavy elements' by next to nothing, and Bi's in Bi₂Se₃ by over half."], "caution": "Some of these results are doubtful; see the notes after them.", "values": {"sites": {"La1": {"Vzz_1e21_V_per_m2": -11.4, "asymmetry": 0.25, "isotope": "139La", "quadrupole_coupling_size_MHz": 56.9, "highest_NQR_line_MHz": 12.1}, "La2": {"Vzz_1e21_V_per_m2": -9.22, "asymmetry": 0.34, "isotope": "139La", "quadrupole_coupling_size_MHz": 45.9, "highest_NQR_line_MHz": 9.73}, "La3": {"Vzz_1e21_V_per_m2": -11.8, "asymmetry": 0.32, "isotope": "139La", "quadrupole_coupling_size_MHz": 58.7, "highest_NQR_line_MHz": 12.4}, "La4": {"Vzz_1e21_V_per_m2": -17.3, "asymmetry": 0.33, "isotope": "139La", "quadrupole_coupling_size_MHz": 86.0, "highest_NQR_line_MHz": 18.2}, "Au": {"Vzz_1e21_V_per_m2": 27.9, "asymmetry": 0.12, "Vzz_axis": "at 26° to its shortest bond (to La)", "isotope": "197Au", "quadrupole_coupling_size_MHz": 370, "highest_NQR_line_MHz": 185}, "O1": {"Vzz_1e21_V_per_m2": 3.11, "asymmetry": 0.05, "isotope": "17O", "quadrupole_coupling_size_MHz": 1.93, "highest_NQR_line_MHz": 0.578}, "O2": {"Vzz_1e21_V_per_m2": -0.47, "asymmetry": 0.88, "isotope": "17O", "quadrupole_coupling_size_MHz": 0.293, "highest_NQR_line_MHz": 0.079}}}, "structure": {"cell": {"a": 9.881, "b": 10.05, "c": 19.034}, "sites": [["La", "8f", 0.25, 0.25, 0.25], ["La", "8h", 0, 0.1831, 0], ["La", "8i", 0, 0, 0.2301], ["La", "16n", 0.2144, 0, 0.395], ["Au", "16m", 0, 0.2321, 0.3515], ["O", "8d", 0.25, 0, 0.25], ["O", "8g", 0.159, 0, 0]], "relaxed_in": "r²SCAN+rVV10", "starting_structure": "a calculated one from the Alexandria database"}, "ground_state": {"method": "r²SCAN+rVV10", "program": "dft", "energy_above_hull_meV_per_atom": 39, "magnetic_order": "ferromagnetic", "kind_of_order_is_decided_in_this_method": false}, "notes_on_the_results": {"notes": ["Among the atoms of Au, Vzz lies along 2 different directions.", "By Löwdin's projections in the DFT code, Au's d orbitals hold 9.53 electrons, and dxy + dx²−y² − (dxz + dyz)/2 − dz² is +0.02, with z along the axis of Vzz. These counts move charge from anions to cations, so they compare only between sites with like neighbours, and to about 0.03 electron. A positive imbalance makes Vzz more positive, but uneven p orbitals, which aren't counted, often outweigh it.", "The gradient at Au is less sure than the known error says. Those of linear gold(I) were 11 to 38% too small, and those of square-planar gold(III) up to 1.9 mm/s off, most of all where the measured one is near zero.", "At La1, La2, La3, La4, O1 and O2, a coarser mesh of k-points may change the gradient by up to a quarter, or by 0.04 × 10²¹ V/m² where it is small.", "Where the asymmetry is near 1, Vzz's sign and axis say little.", "The remaining notes are on the crystal's structure and ground state.", "The magnetic order is undecided, since a rougher run with opposed spins, which are slight within the atomic spheres, ended near or below parallel spins and wasn't followed up. DFT often gives a metal weak moments that the real one lacks, so this one's may not be real."]}, "run_times": {"this_property": ["r²SCAN+rVV10 single point with electric field gradients (18 atoms, 400 k-points, spin-polarised): 6.3 min on 16 vCPUs (Intel Xeon).", "r²SCAN+rVV10 single point with electric field gradients on a coarser k-mesh as a check (18 atoms, 192 k-points, spin-polarised): 1.8 min on 16 vCPUs (Intel Xeon).", "r²SCAN+rVV10 single point, 2 runs (18 atoms, 192 k-points, spin-polarised): 1.7 to 2.9 min each on 16 vCPUs (AMD EPYC).", "Together these used 3.4 vCPU-hours."]}}